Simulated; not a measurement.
{"formula": "CoCuP", "space_group": "P4/nmm", "property": "orbital make-up of the electronic states", "method": {"name": "r²SCAN, with Löwdin's projections of the states", "program": "our DFT code", "known_error": "In our tests on 61 crystals, our DFT code and VASP agreed within 0.05 eV on a centre and 1 point on a share nine times in ten, but another choice of orbitals often changes a share by 10 to 60% of itself, and typically moves a centre by 0.1 eV, or by 0.3 for an early metal's d and 0.7 for a metal's p."}, "notes": ["Our DFT code projects the states on free atoms' orbitals, made orthogonal by Löwdin's method, and our own script averages over energy, so counts and shares are approximate.", "A shell's centre is the mean energy of the middle 80% of its filled states, over all its element's atoms, and its marks are the means around their 10% and 90% points. Its count includes its share of the bonds, so a formally empty shell has one too.", "Energies are from the Fermi level, and states are counted down to −12 eV, or −17 for P 3p. A shell may have gaps between its marks, so its centre is a mean and needn't be a level. Weight in a distant band can pull a mark far out, and the centre too.", "Densities of states are of both spins, and are converged to about 5%, except beside narrow peaks and in dips. Those at the Fermi level are averaged over about 0.1 eV, so beside a steep edge they take in its tail.", "The rest of the states lies in shells that aren't named, such as most elements' outer s, or in no orbital, as between the atoms. Most metals' empty p shells aren't projected on, so their neighbours' counts and shares take in part of that weight.", "The remaining notes are on the crystal's structure and ground state.", "r²SCAN puts the magnetic metals Cr, Fe and Co too low in energy beside many of their compounds, so one that has been made can seem unstable, most of all where that element is among its competing phases."], "caution": "The crystal's structure or ground state is in some doubt; see the notes after the results.", "structure": {"origin_choice": 2, "cell": {"a": 3.599, "c": 5.463}, "sites": [["Co", "2a", 0.75, 0.25, 0], ["Cu", "2c", 0.25, 0.25, 0.3481], ["P", "2c", 0.25, 0.25, 0.7608]], "relaxed_in": "r²SCAN", "starting_structure": "a guess, made by putting other elements into a known structure and scaling its cell"}, "values": {"filled_shells": {"Co 3d": {"electrons_per_atom": 8.0, "centre_eV": -2.55, "lower_mark_eV": -5.2, "upper_mark_eV": -1.0}, "Cu 3d": {"electrons_per_atom": 9.7, "centre_eV": -3.46, "lower_mark_eV": -5.0, "upper_mark_eV": -2.1}, "P 3p": {"electrons_per_atom": 3.9, "centre_eV": -5.46, "lower_mark_eV": -7.6, "upper_mark_eV": -1.7}}, "states_at_the_fermi_level_per_eV_per_atom": 0.63, "mean_states_per_eV_per_atom_in_ranges_from_the_fermi_level": {"−1.5 to 0 eV": 0.62, "−0.3 to 0 eV": 0.51, "0 to 0.3 eV": 0.67, "0 to 1.5 eV": 0.51}, "shares_at_the_fermi_level_percent": {"Co 3d": 52, "P 3p": 23, "Cu 3d": 10, "the rest": 14}, "states_at_the_fermi_level_per_eV_per_atom_of_its_element": {"Co 3d": 0.99, "Cu 3d": 0.19, "P 3p": 0.45}}, "ground_state": {"method": "r²SCAN", "program": "our DFT code", "energy_above_hull_meV_per_atom": 76, "magnetic_order": "ferromagnetic"}, "notes_on_the_results": {"notes": ["Within 1.5 eV of the Fermi level the density of states, per eV and atom and averaged over about 0.1 eV, is highest (1.55) at the lower end of that range. Within 1.5 eV of the Fermi level it is lowest (0.25) at −0.65 eV.", "The remaining notes are on the crystal's structure and ground state.", "DFT often gives a metal weak moments that the real one lacks, so this one's may not be real."]}, "run_times": {"this_property": ["Our DFT code, r²SCAN single point with density of states (6 atoms, 700 k-points, 3,888-point k-mesh for the density of states, spin-polarised): 23 s on 16 vCPUs (AMD EPYC)."]}}